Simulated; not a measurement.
{"formula": "Ti2V3Fe", "space_group": "R-3m", "property": "phonon-limited electrical resistivity", "method": {"name": "An attempt at harmonic phonons and their coupling to the electrons by linear response in r²SCAN, without spin–orbit coupling, and then at the Boltzmann equation, whose result our own script scales to the converged plasma energy", "program": "dft", "known_error": "In our tests it gave 0.35 to 1.6 times the measured resistivities of 37 compounds, and typically 0.85 times."}, "notes": ["Its metals are perfectly ordered here, and a real alloy of them may not be. The resistivity is the ordered model's. Scattering by disorder is left out, and can far outweigh the phonons', so the disordered alloy's may be many times higher.", "The remaining notes are on the crystal's structure and ground state.", "r²SCAN puts the magnetic metals Cr, Fe and Co too low in energy beside many of their compounds, so one that has been made can seem unstable, most of all where that element is among its competing phases."], "caution": "Some of these results are doubtful; see the notes after them.", "values": {"resistivity_300K_microohm_cm": null}, "structure": {"cell": {"a": 5.029, "c": 11.535}, "sites": [["Ti", "6c", 0, 0, 0.3749], ["V", "9d", 0.5, 0, 0.5], ["Fe", "3a", 0, 0, 0]], "relaxed_in": "r²SCAN", "starting_structure": "a guess, made by putting other elements into another crystal's structure, and relaxing or resizing it with learned potentials"}, "ground_state": {"method": "r²SCAN", "program": "dft", "energy_above_hull_meV_per_atom": 10, "magnetic_order": "antiferromagnetic", "kind_of_order_is_decided_in_this_method": false}, "notes_on_the_results": {"notes": ["No value is given. The ground state has moments, which a run in PBEsol didn't keep, and this calculation is of the crystal without them.", "The run's numbers follow all the same. They may be far off.", "The DFT code relaxed the crystal again in r²SCAN, where its volume is 0.1% smaller. Linear response gave its harmonic phonons and their coupling to the electrons, on a mesh that stands for a supercell 12 Å wide. The electrons' smearing of 0.4 eV, with which the phonons were calculated, can hide a weak charge-density wave. For the sums over the Fermi surface, the phonons and their coupling were interpolated onto a much denser mesh.", "By the Boltzmann equation, phonons give a perfect crystal 37.8 μΩ cm at 300 K, as the inverse of its mean conductivity. It is 35.7 in the plane of a and b, and 42.8 along c.", "Carriers, in r²SCAN: a plasma energy of 3.28 eV, 0.60 states per eV per atom at the Fermi level, and a root mean square speed of 0.31 × 10⁶ m/s. The plasma energy is a root mean square over directions. It is 3.36 in the plane of a and b, and 3.10 along c. The density of states is averaged over much less than 0.1 eV, and a mean over that range differs from it.", "Scattering: λ = 0.36, and λ_tr = 0.36 with each collision counted by how much it turns the current. Half of λ_tr comes from phonons under 23.7 meV. The lifetime, by Drude's formula, is 12.1 fs.", "In μΩ cm, the resistivity is 1207 λ_tr over the square of the plasma energy in eV, times 0.92 for how fully 300 K excites the phonons, and times 1.00 for the rest: the current favours the states that scatter least, and the bands change within kT of the Fermi level. With only the temperature and the phonons' excitation changed, as in Ziman's formula, it rises by 0.385% per K at 300 K, and falls to 4.25 μΩ cm at 77 K, where that formula errs high. Half of the resistivity at 77 K comes from phonons under 18.4 meV.", "The mean free path, weighted by the current, is 5.14 nm. A square wire 8 nm wide along the best of three directions at right angles would have 55.7 μΩ cm, if its walls scatter every electron diffusely. Wires in other directions may differ: in our two tests on cubic metals, they gave up to 7% more in NiAl, and about twice as much in ReO₃.", "By Drude's formula, the resistivity is scaled from the plasma energy on the Fermi surface's mesh to the converged one. The mean free path isn't scaled, and its change with the mesh isn't given. With an eighth of the points on the mesh for the Fermi surface, the resistivity comes out within 1%, and the wire's differs by under 1%. The full mesh's density of states is within 3% of the converged one. The phonons' own mesh wasn't refined. At q = (0, 0, 1.5) and q = (0.5, 0, 0.5) in the reciprocal axes of the cell that is given, where a distortion would double the primitive cell, the phonons are merely interpolated, so an instability there could be missed.", "The remaining notes are on the crystal's structure and ground state.", "The magnetic order is undecided, since the lowest states are too close to rank with confidence. DFT often gives a metal weak moments that the real one lacks, so this one's may not be real."]}, "run_times": {"this_property": ["r²SCAN single point, 2 runs (6 atoms): 7 s (5×5×5 k-mesh) and 18 s (10×10×10 k-mesh) on 4 vCPUs (Intel Xeon).", "r²SCAN relaxation (6 atoms, 8×8×8 k-mesh, 4 steps): 16 s on 4 vCPUs (Intel Xeon).", "r²SCAN DFPT electron–phonon coupling with its ground state, Boltzmann resistivity and Eliashberg equations (6 atoms, 432 k-points, 16-point q-mesh, 8,192-point fine k- and q-mesh): 18 min on 60 vCPUs (Intel Xeon).", "Together these used 18 vCPU-hours."]}}